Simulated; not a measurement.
{"formula": "CrMnSi2", "space_group": "P2_1", "property": "a calculation that gave no result", "of": {"calculation": "magnetocrystalline anisotropy", "settings": {"functional": "r2SCAN", "self-consistent": false}}, "method": {"name": "magnetocrystalline anisotropy, for the crystal as relaxed in r²SCAN", "program": "dft"}, "notes": ["The remaining notes are on the crystal's structure and ground state.", "r²SCAN puts the magnetic metals Cr, Fe and Co too low in energy beside many of their compounds, so one that has been made can seem unstable, most of all where that element is among its competing phases.", "r²SCAN can give a metal moments that are too large, or that the real one lacks, and can choose the wrong order."], "structure": {"cell": {"a": 4.563, "b": 4.567, "c": 4.565, "beta": 90.22}, "sites": [["Cr", "2a", 0.1392, 0, 0.1136], ["Mn", "2a", 0.3647, 0.726, 0.6123], ["Si", "2a", 0.1547, 0.2063, 0.5956], ["Si", "2a", 0.3436, 0.5167, 0.0941]], "relaxed_in": "r²SCAN", "starting_structure": "a calculated one from the Materials Project"}, "ground_state": {"method": "r²SCAN", "program": "dft", "energy_above_hull_meV_per_atom": 42, "magnetic_order": "ferromagnetic"}, "notes_on_the_results": {"notes": ["The anisotropy is not settled, since the spins' response to spin–orbit coupling comes out unstable. An unstable response may be the method's fault, or the calculated collinear order may be no minimum."]}, "run_times": {"this_calculation": ["r²SCAN single point with force-theorem magnetic anisotropy, stopped by an error, 3 runs (8 atoms, 384 k-points, spin-polarised): 56 to 79 s each on 16 vCPUs (AMD EPYC), summing to 3.2 min."]}}